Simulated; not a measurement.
{"material": "GaN with Zn on 12.5% of the cation sites and Ti on 12.5% of the cation sites, stress-free", "wanted": "its permittivity, stiffness and piezoelectric constants", "series": ["GaN with 6 X on cation sites and 6 Ti on cation sites, in a cell of 48 formula units, stress-free: the element X changes", "GaN with n Zn on cation sites and n Ti on cation sites, in a cell of 48 formula units, stress-free: the number n changes", "GaN with 6 Zn on cation sites and 6 X on cation sites, in a cell of 48 formula units, stress-free: the element X changes"], "method": "Plane-wave PAW DFT in our DFT code, at 0 K, in a neutral periodic cell of 48 formula units, Ga36Zn6Ti6N48, with a smooth cutoff centred at 570 eV (510 in HSE06). Structures were searched with the learned potential PET-MAD, and relaxed on the forces of r²SCAN+rVV10. The cations are in one fixed quasi-random arrangement. The cell's a and c are relaxed, and it keeps its hexagonal shape. Values in r²SCAN, PBEsol, LDA and HSE06 are each relaxed again in that functional, on its own lattice. Gaps are between the last filled and the first empty level on four k-points that include Γ, after a search for lower electronic states. Optical permittivities and Born charges are by perturbation theory, on k-points that our DFT code refines. The ions' harmonic response, the stiffness and the Berry phases are by finite differences on a shifted 2×2×2 k-mesh, and in HSE06 on those four points.", "definitions": "Permittivities are relative and at fixed strain, stiffnesses are at fixed field, and piezoelectric constants are the proper ones. All are those of one domain, with no part from moving walls, hopping defects or a change of phase. Axis 3 is c, from a cation to the anion that it bonds along c, and the tensors are averaged about it. d33f = e33/C33 and e31f = e31 − e33·C13/C33 are a clamped film's, kt² = e33²/(e33² + ε₀·ε33·C33), and the sound speed is the longitudinal one at open circuit. The effective polar frequency is that at which one vibration with all the Born charges' strength would give the ions' part of the permittivity. The shifts are means along axis 3, for a field or a strain along it, and linearity is tested only there. Coordinations are Hoppe's effective ones.", "known_errors": ["Mean errors of r²SCAN+rVV10 against measurements at room temperature, with marks that were set beforehand: undoped wurtzites' stiffness, 5% on 15 values (mark 10%); undoped wurtzites' piezoelectric constants, 17% on 6 values (mark 20%); undoped wurtzites' static permittivity, 8% on 5 values (mark 15%); d33 in wurtzite alloys other than AlScN, 57% on 4 values (mark 30%), which misses; their gain in d33, 37% on 6 changes with doping (mark 50%); wurtzites' optical permittivity, 12% on 11 values (mark 10%) and 37% on 5 changes with doping (mark 50%), which misses.", "For GaN alone, the sizes were off by these amounts: static permittivity +0 to +1% (2 values); stiffness −2 to +5% (5 values); optical permittivity +1% (1 value).", "Most alloys' measured values are films' or resonators', and laboratories differ by up to about half, so that error may not all be the method's. Strained films, GaN's piezoelectric constants and hosts other than AlN, GaN and ZnO weren't checked against measurements.", "Against denser k-meshes, in three alloys, the semilocal permittivities, stiffnesses and e33 moved by 0.2% at most, and the shears' e by under 2%.", "In 8 polar cells VASP, along our DFT code's patterns of shifts, differed on average by 12.6% in the ions' part of ε33, 1.2% in e33 and 0.3% in C33.", "In 12 nitride alloys, the standard deviation between two or three quasi-random arrangements was 0 to 8% in e33, 1 to 12% in d33f and 0 to 5% in ε33."], "phases": {"wurtzite": {"static_permittivity_33": {"r²SCAN+rVV10": 12.86, "r²SCAN": 12.99, "PBEsol": 13.84, "LDA": 13.34, "HSE06": 12.54}, "static_permittivity_11": {"r²SCAN+rVV10": 10.93, "r²SCAN": 11.02, "PBEsol": 11.66, "LDA": 11.27, "HSE06": 10.61}, "optical_permittivity_33": {"r²SCAN+rVV10": 6.27, "r²SCAN": 6.25, "PBEsol": 6.91, "LDA": 6.78, "HSE06": 5.73}, "optical_permittivity_11": {"r²SCAN+rVV10": 5.97, "r²SCAN": 5.95, "PBEsol": 6.53, "LDA": 6.4, "HSE06": 5.5}, "e33_C_per_m2": {"r²SCAN+rVV10": 0.98, "r²SCAN": 0.9, "PBEsol": 0.97, "LDA": 1.06, "HSE06": 0.9}, "e31_C_per_m2": {"r²SCAN+rVV10": -0.44, "r²SCAN": -0.41, "PBEsol": -0.45, "LDA": -0.49, "HSE06": -0.4}, "e15_C_per_m2": {"r²SCAN+rVV10": -0.24, "r²SCAN": -0.21, "PBEsol": -0.23, "LDA": -0.26, "HSE06": -0.21}, "d33_pm_per_V": {"r²SCAN+rVV10": 4.3, "r²SCAN": 3.9, "PBEsol": 4.5, "LDA": 4.7, "HSE06": 3.9}, "d31_pm_per_V": {"r²SCAN+rVV10": -2.0, "r²SCAN": -1.8, "PBEsol": -2.1, "LDA": -2.2, "HSE06": -1.7}, "d15_pm_per_V": {"r²SCAN+rVV10": -2.9, "r²SCAN": -2.5, "PBEsol": -3.0, "LDA": -3.2, "HSE06": -2.4}, "d33f_pm_per_V": {"r²SCAN+rVV10": 2.97, "r²SCAN": 2.73, "PBEsol": 3.08, "LDA": 3.15, "HSE06": 2.72}, "e31f_C_per_m2": {"r²SCAN+rVV10": -0.77, "r²SCAN": -0.7, "PBEsol": -0.77, "LDA": -0.85, "HSE06": -0.69}, "thickness_coupling_kt2_percent": {"r²SCAN+rVV10": 2.5, "r²SCAN": 2.1, "PBEsol": 2.4, "LDA": 2.7, "HSE06": 2.2}, "C33_GPa": {"r²SCAN+rVV10": 332, "r²SCAN": 329, "PBEsol": 314, "LDA": 335, "HSE06": 330}, "C11_GPa": {"r²SCAN+rVV10": 325, "r²SCAN": 322, "PBEsol": 307, "LDA": 327, "HSE06": 328}, "C12_GPa": {"r²SCAN+rVV10": 140, "r²SCAN": 135, "PBEsol": 132, "LDA": 143, "HSE06": 136}, "C13_GPa": {"r²SCAN+rVV10": 111, "r²SCAN": 107, "PBEsol": 106, "LDA": 116, "HSE06": 107}, "C44_GPa": {"r²SCAN+rVV10": 83, "r²SCAN": 84, "PBEsol": 78, "LDA": 81, "HSE06": 87}, "sound_speed_along_c_km_per_s": {"r²SCAN+rVV10": 7.65, "r²SCAN": 7.63, "PBEsol": 7.45, "LDA": 7.61, "HSE06": 7.65}, "gap_eV": {"r²SCAN+rVV10": 1.49, "r²SCAN": 1.51, "PBEsol": 1.24, "LDA": 1.18, "HSE06": 2.53}, "lattice_constants_A": {"r²SCAN+rVV10": [3.204, 5.175], "r²SCAN": [3.211, 5.187], "PBEsol": [3.207, 5.181], "LDA": [3.177, 5.135], "HSE06": [3.213, 5.18]}, "what_explains_them_in_r²SCAN+rVV10": {"c_over_a": 1.615, "mean_u": 0.3789, "least_and_most_buckling_of_a_column_A": [0.56, 0.68], "volume_per_cation_site_A3": 23.01, "density_g_per_cm3": 5.806, "by_element": {"Ga": {"coordination": 3.9, "bond_A": 1.944, "bader_charge_e": 1.66, "born_charge_11_33_e": [2.72, 2.84], "shift_against_N_pm_per_MV_per_cm": 0.28, "shift_against_N_pm_per_percent_of_strain": 0.85}, "Ti": {"coordination": 3.9, "bond_A": 1.926, "bader_charge_e": 2.04, "born_charge_11_33_e": [3.52, 3.94], "shift_against_N_pm_per_MV_per_cm": 0.29, "shift_against_N_pm_per_percent_of_strain": 1.64}, "Zn": {"coordination": 3.9, "bond_A": 2.02, "bader_charge_e": 1.12, "born_charge_11_33_e": [1.91, 2.11], "shift_against_N_pm_per_MV_per_cm": 0.32, "shift_against_N_pm_per_percent_of_strain": 1.0}, "N": {"coordination": 3.9, "bond_A": 1.95, "bader_charge_e": -1.64, "born_charge_11_33_e": [-2.72, -2.89]}}, "largest_shear_stress_that_the_held_shape_leaves_GPa": 0.2, "effective_polar_frequency_11_33_per_cm": [535, 493], "ions'_part_of_the_permittivity_33": {"linear": 6.59, "between fields of ±1 MV/cm": 6.59}, "with_the_ions_clamped": {"e33_C_per_m2": -0.97, "C33_GPa": 427}, "ions'_part_of_e33_C_per_m2": {"linear": 1.95, "between strains of ±0.5%": 1.95}}}}, "changes": {"from": "GaN, stress-free", "the wurtzite phase's static permittivity along c": {"r²SCAN+rVV10": 2.32, "r²SCAN": 2.36, "PBEsol": 2.65, "LDA": 2.64, "HSE06": 2.26, "methods_agree_on_the_sign": "yes"}, "the wurtzite phase's e33, in C/m²": {"r²SCAN+rVV10": 0.19, "r²SCAN": 0.17, "PBEsol": 0.22, "LDA": 0.25, "HSE06": 0.13, "methods_agree_on_the_sign": "yes"}, "the wurtzite phase's d33 with its plane clamped, in pm/V": {"r²SCAN+rVV10": 1.01, "r²SCAN": 0.91, "PBEsol": 1.12, "LDA": 1.17, "HSE06": 0.8, "methods_agree_on_the_sign": "yes"}, "the wurtzite phase's thickness coupling kt², in %": {"r²SCAN+rVV10": 0.9, "r²SCAN": 0.7, "PBEsol": 0.9, "LDA": 1.0, "HSE06": 0.6, "methods_agree_on_the_sign": "yes"}, "the wurtzite phase's C33, in GPa": {"r²SCAN+rVV10": -72, "r²SCAN": -70, "PBEsol": -68, "LDA": -74, "HSE06": -71, "methods_agree_on_the_sign": "yes"}}, "r²SCAN+rVV10_structure_of_the_wurtzite_phase": {"cell_A": [[9.613, 0.0, 0.0], [0.0, 11.101, 0.0], [0.0, 0.0, 10.35]], "fractional_positions": {"Ga": "0.9977 0.9998 0.9990; 0.1666 0.2491 0.9993; 0.0025 0.1646 0.2520; 0.1655 0.4122 0.2526; 0.0013 0.9991 0.5025; 0.1685 0.2455 0.5049; 0.0016 0.1665 0.7495; 0.1655 0.4138 0.7483; 0.0002 0.4987 0.9968; 0.9986 0.6676 0.2540; 0.1672 0.9232 0.2540; 0.9998 0.5007 0.5046; 0.1624 0.7552 0.5044; 0.9985 0.6672 0.7472; 0.1689 0.9181 0.7477; 0.3321 0.1648 0.2518; 0.4990 0.4118 0.2524; 0.4992 0.2450 0.5062; 0.3314 0.4986 0.9981; 0.5024 0.7532 0.9921; 0.4999 0.9253 0.2536; 0.5018 0.7563 0.5031; 0.4982 0.9166 0.7507; 0.8337 0.2478 0.9964; 0.6656 0.1632 0.2522; 0.6659 0.9991 0.5020; 0.8337 0.2450 0.5032; 0.6652 0.1655 0.7475; 0.8322 0.4152 0.7491; 0.6667 0.4997 0.9939; 0.8319 0.7541 0.9959; 0.8326 0.9222 0.2528; 0.6679 0.4990 0.5046; 0.8355 0.7533 0.5026; 0.6672 0.6671 0.7478; 0.8335 0.9185 0.7511", "Ti": "0.1656 0.7518 0.9943; 0.4992 0.2493 0.9948; 0.3325 0.6680 0.2445; 0.3327 0.4995 0.5004; 0.8347 0.4144 0.2489; 0.6682 0.6683 0.2487", "Zn": "0.3381 0.9992 0.9983; 0.3334 0.0012 0.5041; 0.3350 0.1635 0.7493; 0.5008 0.4145 0.7473; 0.3340 0.6691 0.7470; 0.6652 0.9983 0.9988", "N": "0.9994 0.0007 0.1882; 0.1649 0.2506 0.1891; 0.0002 0.1663 0.4388; 0.1652 0.4180 0.4401; 0.9998 0.0012 0.6899; 0.1606 0.2521 0.6890; 0.0003 0.1667 0.9399; 0.1656 0.4175 0.9395; 0.9992 0.4997 0.1902; 0.1648 0.7496 0.1876; 0.9989 0.6649 0.4395; 0.1593 0.9137 0.4370; 0.9985 0.5001 0.6908; 0.1594 0.7512 0.6892; 0.9986 0.6650 0.9407; 0.1598 0.9110 0.9399; 0.3325 0.9999 0.1944; 0.5014 0.2499 0.1876; 0.3334 0.1749 0.4362; 0.5021 0.4182 0.4395; 0.3330 0.9931 0.6943; 0.5061 0.2475 0.6876; 0.3349 0.1747 0.9481; 0.4985 0.4191 0.9487; 0.3324 0.5000 0.1941; 0.5012 0.7485 0.1910; 0.3323 0.6683 0.4317; 0.5065 0.9142 0.4372; 0.3257 0.4976 0.6775; 0.5068 0.7495 0.6861; 0.3317 0.6664 0.9518; 0.5015 0.9106 0.9355; 0.6678 0.0007 0.1940; 0.8340 0.2516 0.1899; 0.6678 0.1670 0.4388; 0.8348 0.4150 0.4341; 0.6686 0.9994 0.6889; 0.8344 0.2500 0.6897; 0.6671 0.1733 0.9370; 0.8340 0.4165 0.9410; 0.6681 0.5001 0.1913; 0.8329 0.7503 0.1898; 0.6694 0.6653 0.4324; 0.8344 0.9168 0.4402; 0.6741 0.5035 0.6878; 0.8335 0.7509 0.6891; 0.6686 0.6651 0.9406; 0.8389 0.9147 0.9372"}}, "run_times": ["one phase's search with PET-MAD, and its r²SCAN+rVV10 relaxations in our DFT code, 2 runs (96 atoms): 182 to 183 s each on 8 vCPUs (AMD EPYC).", "r²SCAN+rVV10 relaxations and responses to fields and strains, for 1 phase, in our DFT code (96 atoms): 123 s on one H200.", "the phases relaxed again in r²SCAN, in our DFT code, with steps from PET-MAD (96 atoms): 62 s on 8 vCPUs (AMD EPYC).", "r²SCAN relaxations and responses to fields and strains, for 1 phase, in our DFT code (96 atoms): 69 s on one H200.", "the phases relaxed again in PBEsol, in our DFT code, with steps from PET-MAD (96 atoms): 37 s on 8 vCPUs (AMD EPYC).", "PBEsol relaxations and responses to fields and strains, for 1 phase, in our DFT code (96 atoms): 58 s on one H200.", "the phases relaxed again in LDA, in our DFT code, with steps from PET-MAD (96 atoms): 51 s on 8 vCPUs (AMD EPYC).", "LDA relaxations and responses to fields and strains, for 1 phase, in our DFT code (96 atoms): 52 s on one H200.", "HSE06 relaxations and responses to fields and strains, for 1 phase, in our DFT code (96 atoms): 180 s on one H200."]}